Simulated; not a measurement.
{"formula": "Mg(OH)2", "space_group": "P-3m1", "property": "the optical frequencies, with the atoms that move in each", "method": {"name": "lattice dynamics at Γ, starting from the crystal as relaxed in LAK", "program": "VASP 6.6.1", "run_in": "LAK", "as_run": ["VASP calculated the vibrations at Γ from displacements in LAK, for the relaxed crystal."], "in_general": "The harmonic frequencies at the zone centre of the primitive cell are calculated in the ground state's own method and magnetic order, for a metal or an insulator. They leave out the longitudinal shift, anharmonicity and the rest of the zone, so they can't show that a crystal is stable. Against 15 or more crystals' measurements, r²SCAN's and HSE06's highest frequency was typically 2 or 3% off, more if soft. Our DFT code gives the force constants, or VASP the forces on displaced atoms, from which our own scripts take them. The scripts impose the crystal's symmetry and the acoustic sum rule, and find the modes."}, "notes": ["VASP calculated the vibrations at Γ from displacements in LAK, for the relaxed crystal."], "structure": {"cell": {"a": 3.146, "c": 4.702}, "sites": [["Mg", "1a", 0, 0, 0], ["O", "2d", "1/3", "2/3", 0.2195], ["H", "2d", "1/3", "2/3", 0.4234]], "relaxed_in": "LAK", "starting_structure": "a measured one from the Crystallography Open Database"}, "values": {"lowest_optical_vibration_at_Γ_in_cm⁻¹": 291, "highest_vibration_at_Γ_without_the_longitudinal_shift_in_cm⁻¹": 3850}, "notes_on_the_results": {"notes": ["Optical vibrations at Γ in cm⁻¹, each with the element that has the largest share of its kinetic energy: 291 (×2, 99% O), 380 (×2, 58% Mg), 432 (×2, 91% H), 468 (94% O), 493 (58% Mg), 832 (×2, 99% H), 3825 (94% H), 3850 (94% H). In a polar crystal these are the transverse frequencies.", "Each element's frequency in cm⁻¹, if one of its atoms moved in every primitive cell, all in step, with the other atoms held, as a root mean square over sites and directions: Mg 322, O 621 and H 2218. That leaves out the forces between an atom and its own copies, the nearest 3.1 Å away, so an atom that moved alone could be far faster. The root mean square of all the frequencies at Γ, with the three acoustic ones as zero, is 1464 cm⁻¹."]}, "run_times": {"this_calculation": ["VASP, LAK forces in one displaced cell for Γ phonons, 5 runs (5 atoms, 245 k-points): 16 to 22 s each on 16 vCPUs, summing to 95 s."]}}